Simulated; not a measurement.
{"formula": "Cr2GaC", "space_group": "P6_3/mmc", "property": "orbital make-up of the electronic states", "method": {"name": "r²SCAN, with Löwdin's projections of the states", "program": "our DFT code", "known_error": "In our tests on 61 crystals, our DFT code and VASP agreed within 0.05 eV on a centre and 1 point on a share nine times in ten, but another choice of orbitals often changes a share by 10 to 60% of itself, and typically moves a centre by 0.1 eV, or by 0.3 for an early metal's d and 0.7 for a metal's p."}, "notes": ["Our DFT code projects the states on free atoms' orbitals, made orthogonal by Löwdin's method, and our own script averages over energy, so counts and shares are approximate.", "A shell's centre is the mean energy of the middle 80% of its filled states, over all its element's atoms, and its marks are the means around their 10% and 90% points. Its count includes its share of the bonds, so a formally empty shell has one too.", "Energies are from the Fermi level, and states are counted down to −17 eV. A shell may have gaps between its marks, so its centre is a mean and needn't be a level. Weight in a distant band can pull a mark far out, and the centre too.", "Densities of states are of both spins, and are converged to about 5%, except beside narrow peaks and in dips. Those at the Fermi level are averaged over about 0.1 eV, so beside a steep edge they take in its tail.", "The rest of the states lies in shells that aren't named, such as most elements' outer s, or in no orbital, as between the atoms. Most metals' empty p shells aren't projected on, so their neighbours' counts and shares take in part of that weight.", "The remaining notes are on the crystal's structure and ground state.", "r²SCAN can give a metal moments that are too large, or that the real one lacks, and can choose the wrong order."], "structure": {"cell": {"a": 2.963, "c": 12.474}, "sites": [["Cr", "4f", "1/3", "2/3", 0.5834], ["Ga", "2c", "1/3", "2/3", 0.25], ["C", "2a", 0, 0, 0]], "relaxed_in": "r²SCAN", "starting_structure": "a calculated one from the Materials Project"}, "values": {"filled_shells": {"Cr 3d": {"electrons_per_atom": 5.0, "centre_eV": -2.65, "lower_mark_eV": -6.3, "upper_mark_eV": -0.6}, "Ga 4s": {"electrons_per_atom": 1.1, "centre_eV": -6.5, "lower_mark_eV": -9.5, "upper_mark_eV": -2.9}, "Ga 4p": {"electrons_per_atom": 2.2, "centre_eV": -3.49, "lower_mark_eV": null, "upper_mark_eV": -1.1}, "C 2p": {"electrons_per_atom": 3.3, "centre_eV": -4.69, "lower_mark_eV": -6.3, "upper_mark_eV": -2.4}}, "states_at_the_fermi_level_per_eV_per_atom": 0.37, "mean_states_per_eV_per_atom_in_ranges_from_the_fermi_level": {"−1.5 to 0 eV": 0.58, "−0.3 to 0 eV": 0.28, "0 to 0.3 eV": 0.43, "0 to 1.5 eV": 0.51}, "shares_at_the_fermi_level_percent": {"Cr 3d": 81, "Ga 4p": 9, "C 2p": 6, "Ga 4s": 1, "the rest": 3}, "states_at_the_fermi_level_per_eV_per_atom_of_its_element": {"Cr 3d": 0.6, "Ga 4s": 0.009, "Ga 4p": 0.14, "C 2p": 0.083}}, "ground_state": {"method": "r²SCAN", "program": "our DFT code", "energy_above_hull_meV_per_atom": 0, "magnetic_order": "antiferromagnetic"}, "notes_on_the_results": {"notes": ["Part of Ga 4p lies far down, among the s bands, which pull its lower mark down to −8.2 eV, so that isn't given as a value.", "Within 1.5 eV of the Fermi level the density of states, per eV and atom and averaged over about 0.1 eV, is highest (1.24) at +0.55 eV. It stays above half of that from +0.28 to +0.78 eV. Within 1.5 eV of the Fermi level it is lowest (0.13) at +1.40 eV."]}, "run_times": {"this_property": ["Our DFT code, r²SCAN single point with density of states (8 atoms, 588 k-points, 3,750-point k-mesh for the density of states, spin-polarised): 23 s on 16 vCPUs (AMD EPYC)."]}}